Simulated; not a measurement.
{"formula": "(NH4)2SrFe(CN)6·2H2O", "space_group": "C2/c", "property": "relaxed structure and formation energy", "method": {"name": "r²SCAN+rVV10", "program": "dft", "known_error": "On molecular and organic crystals with hydrogen in our tests, none with a Hubbard U, it put 14 formation energies 0.1 eV per atom below their measured enthalpies, and made volumes 5% too small, on average. Its competing phases and elements may have used one too. Put on one zero, their energies agreed within 0.13 meV per atom in nine of ten, but about one magnetic run in fifty ended in another state."}, "notes": ["The hull is built from a list of measured and predicted phases of these elements, in the same method. Most of those were relaxed by a learned potential and then loosely by DFT, which in a few left the potential's cell as it was.", "In our tests the cohesive energies of 22 transition metals missed by 0.4 eV per atom on average, and a compound carries its elements' errors in proportion.", "The formation energy leaves out zero-point energy, which matters with so much hydrogen, and in our tests those of compounds rich in N–H bonds lay 0.06 to 0.19 eV per atom below their measured enthalpies.", "A label such as C1 counts that element's sites, in the structure's order.", "Our list of phases has no other structure of this formula, so none was compared.", "The gap in r²SCAN+rVV10 is typically 20 to 30% too narrow, by our tests."], "values": {"formation_energy_eV_per_atom": -0.415, "energy_above_hull_meV_per_atom": 127, "cohesive_energy_eV_per_atom": 4.59, "band_gap_eV": 4.65, "gap_is_direct": false, "least_direct_gap_eV": 4.69, "density_g_per_cm3": 1.91, "volume_Å3_per_atom": 10.78, "magnetic_order": "none", "dimensions_of_bonding": 3, "is_polar": false, "nearest_neighbours_Å": {"O–H": 0.97, "N–H": 1.03, "C–N": 1.17, "Fe–C": 1.87, "Sr–O": 2.62}, "neighbours": {"Sr": "2 O at 2.62 Å and 6 N (2 at 2.65, 2 at 2.66 and 2 at 2.75 Å)", "Fe": "6 C (2 at 1.87 and 4 at 1.88 Å) [FeC₆ octahedron]", "C1, C2 and C3": "1 N at 1.17 Å and 1 Fe at 1.87 to 1.88 Å (N–C–Fe 176 to 179°)", "O": "2 H at 0.97 Å (104° apart) and 1 Sr at 2.62 Å", "N1, N2 and N4": "1 C at 1.17 Å and 1 Sr at 2.65 to 2.75 Å", "N3": "4 H at 1.03 Å", "H1, H2 and H4": "1 N at 1.03 Å, facing 1 N at 2.02 to 2.22 Å (N–H···N 141 to 163°)", "H3": "1 N at 1.03 Å, facing 1 N at 1.96 Å (N–H···N 170°)", "H5 and H6": "1 O at 0.97 Å, facing 1 N at 2.10 to 2.24 Å (O–H···N 144 to 155°)"}, "lowest_mixture_of_other_formulas": [{"formula": "NH3", "space_group": "P2_13", "share_of_atoms": 0.378, "formation_energy_eV_per_atom": -0.365, "structure_is_from": "the Materials Project"}, {"formula": "C3H6N6", "space_group": "P2_1/c", "share_of_atoms": 0.292, "formation_energy_eV_per_atom": -0.23}, {"formula": "SrCO3", "space_group": "Pnma", "share_of_atoms": 0.111, "formation_energy_eV_per_atom": -2.512, "structure_is_from": "the Materials Project"}, {"formula": "C", "share_of_atoms": 0.108}, {"formula": "FeN", "space_group": "F-43m", "share_of_atoms": 0.067, "formation_energy_eV_per_atom": -0.187, "structure_is_from": "the Materials Project"}, {"formula": "SrCN2", "space_group": "Pnma", "share_of_atoms": 0.044, "formation_energy_eV_per_atom": -1.014, "structure_is_from": "the Materials Project"}], "energy_above_that_mixture_meV_per_atom": 127}, "measured": ["Measured at 150 K: a = 12.263 Å, b = 7.484 Å, c = 15.111 Å and β = 106.60° (Duyker et al., Journal of the American Chemical Society, 2016; COD 4130791). The relaxed volume is 2.6% smaller. In the measured cell, the relaxed fractional coordinates put every atom but H within 0.07 Å of its measured place, and every H within 0.21 Å. A measured place of H is often rough, above all where it was found with X-rays, which hardly see H and put it too near the atom that it is bonded to.", "Measured: volume 11.07 Å³/atom (150 K, diffraction)."], "structure": {"cell": {"a": 12.103, "b": 7.413, "c": 15.05, "beta": 106.61}, "sites": [["Sr", "4e", 0, 0.2341, 0.25], ["Fe", "4c", 0.25, 0.25, 0], ["C", "8f", 0.138, 0.0868, 0.935], ["C", "8f", 0.1543, 0.3198, 0.0726], ["C", "8f", 0.1876, 0.4335, 0.9145], ["O", "8f", 0.1913, 0.0635, 0.2538], ["N", "8f", 0.0675, 0.0159, 0.3953], ["N", "8f", 0.0984, 0.3685, 0.1201], ["N", "8f", 0.1107, 0.2423, 0.5738], ["N", "8f", 0.1549, 0.449, 0.3614], ["H", "8f", 0.0594, 0.1545, 0.5976], ["H", "8f", 0.0891, 0.2274, 0.5032], ["H", "8f", 0.0969, 0.3739, 0.5907], ["H", "8f", 0.1959, 0.2077, 0.6021], ["H", "8f", 0.2292, 0.0254, 0.7994], ["H", "8f", 0.237, 0.0644, 0.2104]], "relaxed_in": "r²SCAN+rVV10", "before_relaxation": {"source": "a measured one from the Crystallography Open Database", "space_group": "C2/c", "cell": {"a": 12.263, "b": 7.484, "c": 15.111, "beta": 106.6}, "sites": [["Sr", "4e", 0, 0.2344, 0.25], ["Fe", "4c", 0.25, 0.25, 0], ["C", "8f", 0.1364, 0.0885, 0.9331], ["C", "8f", 0.1544, 0.3182, 0.0741], ["C", "8f", 0.1871, 0.4378, 0.9149], ["O", "8f", 0.1899, 0.0659, 0.2536], ["N", "8f", 0.0673, 0.0114, 0.393], ["N", "8f", 0.0991, 0.3633, 0.1214], ["N", "8f", 0.1087, 0.2463, 0.5698], ["N", "8f", 0.1533, 0.4454, 0.3638], ["H", "8f", 0.0652, 0.171, 0.5913], ["H", "8f", 0.089, 0.241, 0.5086], ["H", "8f", 0.098, 0.357, 0.5878], ["H", "8f", 0.1801, 0.216, 0.5934], ["H", "8f", 0.225, 0.01, 0.789], ["H", "8f", 0.226, 0.065, 0.215]]}}, "notes_on_the_results": {"notes": ["DFT reaches this structure both by itself and after a learned potential has taken the relaxation's first steps. No distortion of lower symmetry was looked for, except any that an order of spins or orbitals brings, so the crystal may be unstable against one.", "The formation energy is relative to fcc Sr (ferromagnetic in r²SCAN+rVV10, unlike the real metal; the moments lower it by about 8 meV per atom), ferromagnetic bcc Fe, graphite, O₂ molecules, N₂ molecules and H₂ molecules.", "The relaxed crystal is itself among the listed phases, and the Materials Project or the COD lists a sample in its space group.", "No moments survive from a start with parallel spins.", "The band gap is indirect, from the zone-boundary point k = (1, 0, 0) to Γ. The least direct gap lies at the zone-boundary point k = (1, 0, 0). Here k is in the reciprocal axes of the conventional cell."]}, "run_times": {"relaxation_and_ground_state": ["The learned potential PET-OMat, first guess at the structure, which DFT may not use (60 atoms): 14 s on 4 vCPUs (Intel Xeon).", "r²SCAN+rVV10 single point, 2 runs (60 atoms, spin-polarised): 14 s (15 k-points) and 20 s (18 k-points) on 16 vCPUs (AMD EPYC).", "r²SCAN+rVV10 relaxation, 3 runs (60 atoms): from 21 s (60 k-points, 2 steps) to 37 s (18 k-points, 8 steps) on 16 vCPUs (AMD EPYC), summing to 89 s.", "r²SCAN+rVV10 single point with band energies, 2 runs (60 atoms, 18 k-points): 15 s (bands at 10 k-points) and 33 s (bands at 53 k-points) on 16 vCPUs (AMD EPYC).", "Together these used 47 vCPU-minutes."]}}